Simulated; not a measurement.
{"formula": "InSe3", "space_group": "P1", "property": "refractive index and optical absorption", "method": {"name": "r²SCAN+rVV10 by independent particles, moved to HSE06's gap, without excitons, local fields, phonons or spin–orbit coupling", "program": "dft", "known_error": "In our tests on 54 crystals with direct gaps over 1.2 eV, it missed the refractive index measured below the gap by 3% on average, while Abbe numbers were about a quarter too high, and absorption near the edge was often only half the measured."}, "notes": ["Local fields, which are strong in a molecule or a molecular ion, would lower the index most along its bonds, and can halve the birefringence.", "The onsets share the error of HSE06's gap. In our tests on 150 semiconductors to which it gave 1 to 4 eV, HSE06 missed the measured gap by 0.3 eV on average, and was up to about 1 eV too narrow in ionic ones.", "Coordinates of k are in the reciprocal axes of the conventional cell.", "The remaining notes are on the crystal's structure and ground state.", "The gap in r²SCAN+rVV10 is typically 20 to 30% too narrow, by our tests."], "caution": "Some of these results are doubtful; see the notes after them.", "structure": {"cell": {"a": 5.787, "b": 5.901, "c": 7.24, "alpha": 90.81, "beta": 93.73, "gamma": 104.61}, "sites": [["In", "1a", 0, 0, 0], ["In", "1a", 0.3507, 0.5969, 0.7395], ["Se", "1a", 0.0076, 0.5737, 0.946], ["Se", "1a", 0.4418, 0.2486, 0.9502], ["Se", "1a", 0.4413, 0.521, 0.4055], ["Se", "1a", 0.6388, 0.0351, 0.7521], ["Se", "1a", 0.8409, 0.7524, 0.4572], ["Se", "1a", 0.8791, 0.1167, 0.316]], "relaxed_in": "r²SCAN+rVV10", "starting_structure": "a calculated one from the Alexandria database"}, "values": {"refractive_index_at_long_wavelengths": 2.8, "electronic_permittivity": 7.84, "refractive_index_at_589_nm": 3.38, "refractive_index_at_589_nm_by_polarisation": {"at 36° from c": 2.86, "nearly perpendicular to the ac plane": 3.49, "at 32° from a": 3.73}, "birefringence_at_long_wavelengths": 0.519, "birefringence_at_589_nm": 0.874, "abbe_number": null, "onset_of_direct_absorption_at_1_per_μm_eV": 1.83, "onset_above_band_gap_eV": 0.11, "onset_of_direct_absorption_at_10_per_μm_eV": 2.38, "direct_absorption_at_589_nm_per_μm": 4.2, "efficiency_of_an_ideal_solar_cell_0.5_μm_thick_by_direct_absorption_percent": 24.0}, "ground_state": {"method": "r²SCAN+rVV10", "program": "dft", "energy_above_hull_meV_per_atom": 118, "magnetic_order": "none"}, "notes_on_the_results": {"notes": ["Every transition is moved up by 0.49 eV, which makes the least direct gap 1.81 eV, as in HSE06. The band gap in HSE06 is 1.72 eV, and without phonons nothing is absorbed between the two.", "The transition across r²SCAN+rVV10's least direct gap, at a point near k = (0.26, −0.28, 0.02), is weak: its Kane energy 2|p|²/m is 0.93 eV, as a mean over polarisations. The first transition at that point whose mean Kane energy is 1 eV or more lies 0.58 eV higher.", "Some polarisation reaches 1 per μm at 1.81 eV, and at 2.06 eV all of them do, a spread of 0.25 eV. The first polarisation lies at 19° from c and the last at 32° from a, 85° apart.", "Up to 9 eV, the mean ε₂, smoothed by 0.1 eV, has peaks of 9.0 at 3.3 eV, 8.6 at 4.5 eV and 7.1 at 6.5 eV.", "Light of 589 nm lies above the direct gap, so the index there is the real part of a complex one, which we haven't tested and which can change fast with the wavelength. The mean index rises by 0.3159 from 656 to 486 nm, for an Abbe number of 7.5, which doesn't count, since the crystal absorbs at or near those wavelengths.", "Sunlight (AM1.5G) offers 22.0 mA/cm² above the band gap of 1.72 eV, of which a film 500 nm thick on a mirror, with no reflection at its front, absorbs 18.4 by direct transitions. With only the radiative loss of a perfect absorber with that gap, a film's efficiency would be 24.0%.", "Spin–orbit coupling, which is left out, narrows the band gap by 0.06 eV, and may move the onsets by as much.", "The remaining notes are on the crystal's structure and ground state.", "Another structure of this formula, one from Alexandria in space group P1 too but with its atoms arranged differently, lies 56 meV per atom below the crystal."]}, "run_times": {"this_property": ["HSE06 single point with band energies (8 atoms, 64 k-points, bands at 3 k-points): 47 s on 16 vCPUs (AMD EPYC).", "r²SCAN+rVV10 single point with independent-particle optics (8 atoms, 72 k-points, 104 bands, k·p interpolation between the k-points): 71 s on 4 vCPUs (AMD EPYC).", "r²SCAN+rVV10 single point with independent-particle optics (8 atoms, 72 k-points, 1 k-point for the optics, 14 empty bands): 52 s on 4 vCPUs (AMD EPYC).", "Together these used 21 vCPU-minutes."]}}